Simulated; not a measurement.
{"formula": "BiGe5Te4", "space_group": "I4/mmm", "property": "optical response and colour of a metal", "method": {"name": "r²SCAN+rVV10", "program": "dft", "known_error": "In our tests on 21 metals, its reflectance near 633 nm missed the measured one by 4 percentage points in the median, but by 19 to 28 in copper, TiN and AuAl₂, and in an earlier test by 38 in VN."}, "notes": ["The spectrum is that of independent particles, without local fields or spin–orbit coupling. The free electrons' damping isn't calculated, but taken as 0.1 eV. The transitions between bands are smeared by 0.1 eV, and their lifetimes, which would smooth peaks and dips, are left out.", "A reflectance is a flat surface's at normal incidence, and the colour is that of its mirror reflection in daylight. They and ε are means over polarisations. The film is free-standing and has that mean ε, and the sunlight is AM1.5G. The sphere is far smaller than the wavelength, and a value for a range is a mean over photon energy.", "The lowest plasmon is taken as the first energy at which ε₁ rises through zero with an ε₂ under 2, or under 5 if that zero is sharp. The strongest peak of energy loss can lie far higher."], "structure": {"cell": {"a": 4.176, "c": 29.885}, "sites": [["Ge", "2a", 0, 0, 0], ["Ge", "4e", 0, 0, 0.2007], ["Ge", "4e", 0, 0, 0.3997], ["Bi", "2b", 0, 0, 0.5], ["Te", "4e", 0, 0, 0.1007], ["Te", "4e", 0, 0, 0.2995]], "relaxed_in": "r²SCAN+rVV10", "starting_structure": "a guess, made by putting other elements into a known structure and scaling its cell"}, "values": {"unscreened_plasma_energy_of_free_electrons_eV": 3.73, "least_unscreened_plasma_energy_over_polarisations_eV": 3.07, "polarisation_of_plasmon_and_onset": "across c", "lowest_plasmon_eV": 5.7, "interband_onset_eV": null, "reflectance_percent": {"450 nm": 84, "550 nm": 82, "633 nm": 83, "650 nm": 83}, "permittivity_at_633_nm": {"ε1": -38, "ε2": 32}, "interband_ε2": {"0.5 eV": 72, "0.75 eV": 101, "1 eV": 137, "1.25 eV": 122, "1.5 eV": 83, "2 eV": 31, "3 eV": 8.2, "5 eV": 1.1}, "plasmonic_quality_−ε1/ε2_at_633_nm": 1.2, "colour_CIELAB": {"L*": 93, "a*": 1, "b*": -1, "C*": 1}, "sunlight_absorbed_by_an_opaque_piece_percent": 19, "daylight_through_a_10_nm_film_percent": 10, "width_of_hyperbolic_range_eV": 0.0, "absorption_of_a_small_sphere_in_water_um2_per_um3": {"400 to 700 nm": 5.3, "700 to 1350 nm": 1.3}, "mean_interband_ε2_from_800_to_2500_nm": 109}, "ground_state": {"method": "r²SCAN+rVV10", "program": "dft", "energy_above_hull_meV_per_atom": 160, "magnetic_order": "none"}, "notes_on_the_results": {"notes": ["The free electrons' plasma energy is 3.73 eV (4.0 across c and 3.1 along c). The plasmon is given for light polarised across c, where the crystal conducts best. That polarisation's ε₁ first rises through zero at 0.37 eV, but with an ε₂ of 112 that is too damped to count as a plasmon. The lowest zero that is sharp, or has little loss, is the plasmon at 5.70 eV. By axis, the lowest plasmons are: 5.70 eV (a zero at 0.37 eV is too damped) across c and 5.68 eV (a zero at 0.23 eV is too damped) along c.", "Up to 8 eV, the mean ε₂ of the transitions between bands has local peaks of 145 at 1.1 eV and 8.0 at 6.7 eV. For light polarised across c, the ε₂ of the transitions between bands is already over 1 at 0.3 eV, the lowest energy that is looked at, so no onset is given. A clear window, in which it stays under 1 just above the plasmon, is looked for only where the plasmon lies under 5 eV.", "The absorption of a small sphere of it in water has no strong, clear peak between 0.5 and 5 eV, but rises to 480 μm² per μm³ by 5 eV. The sphere's plasmon needs ε₁ near −3.5 and a small ε₂.", "From 1.00 eV to 1.13 eV, ε₁ is negative for one polarisation and positive for another, and that is the widest of several such stretches. But to count as hyperbolic it has to be larger in size than ε₂ in both, and no such range is 0.05 eV wide. Within that stretch it comes nearest at 1.08 eV, where ε is −5.6 + 104i across c and 69 + 230i along c."]}, "run_times": {"this_property": ["r²SCAN+rVV10 single point with independent-particle optics (10 atoms, 256 k-points, 72 empty bands): 33 min on 4 vCPUs (AMD EPYC)."]}}